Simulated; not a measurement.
{"formula": "SnTe2", "space_group": "P-3m1", "property": "phonon-limited electrical resistivity", "method": {"name": "An attempt at harmonic phonons and their coupling to the electrons by linear response in r²SCAN, without spin–orbit coupling, and then at the Boltzmann equation, whose result our own script scales to the converged plasma energy", "program": "dft"}, "notes": ["The second relaxation and the linear response have no dispersion forces."], "caution": "Some of these results are doubtful; see the notes after them.", "values": {"resistivity_300K_microohm_cm": null}, "structure": {"cell": {"a": 4.14, "c": 6.513}, "sites": [["Sn", "1a", 0, 0, 0], ["Te", "2d", "1/3", "2/3", 0.2678]], "relaxed_in": "r²SCAN+rVV10", "starting_structure": "a calculated one from the Alexandria database"}, "ground_state": {"method": "r²SCAN+rVV10", "program": "dft", "energy_above_hull_meV_per_atom": 50, "magnetic_order": "none"}, "notes_on_the_results": {"notes": ["No value is given. It is a semimetal or a poor metal, with a plasma energy of 1.5 eV in r²SCAN, whose few carriers depend too much on the functional and the mesh.", "The run's numbers follow all the same. They may be far off.", "The DFT code relaxed the crystal again in r²SCAN, where its volume is 6.5% larger, its cell's proportions change by 7% and its atoms move by up to 0.10 Å. Linear response gave its harmonic phonons and their coupling to the electrons, on a mesh that stands for a supercell 12 Å wide. The electrons' smearing of 0.4 eV, with which the phonons were calculated, can hide a weak charge-density wave. For the sums over the Fermi surface, the phonons and their coupling were interpolated onto a much denser mesh.", "By the Boltzmann equation, phonons give a perfect crystal 164 μΩ cm at 300 K, as the inverse of its mean conductivity. It is 128 in the plane of a and b, and 374 along c.", "Carriers, in r²SCAN: a plasma energy of 1.48 eV, 0.32 states per eV per atom at the Fermi level, and a root mean square speed of 0.30 × 10⁶ m/s. The plasma energy is a root mean square over directions. It is 1.67 in the plane of a and b, and 0.992 along c.", "Scattering: λ = 0.30, and λ_tr = 0.36 with each collision counted by how much it turns the current. Half of λ_tr comes from phonons under 9.6 meV. The lifetime, by Drude's formula, is 13.7 fs.", "In μΩ cm, the resistivity is 1207 λ_tr over the square of the plasma energy in eV, times 0.99 for how fully 300 K excites the phonons, and times 0.84 for the rest: the current favours the states that scatter least, and the bands change within kT of the Fermi level. With only the temperature and the phonons' excitation changed, as in Ziman's formula, it rises by 0.343% per K at 300 K, and falls to 35.0 μΩ cm at 77 K, where that formula errs high. Half of the resistivity at 77 K comes from phonons under 9.1 meV.", "The mean free path, weighted by the current, is 5.86 nm. A square wire 8 nm wide along a, the best of three directions at right angles, would have 193 μΩ cm, if its walls scatter every electron diffusely. Wires in other directions may differ: in our two tests on cubic metals, they gave up to 7% more in NiAl, and about twice as much in ReO₃.", "By Drude's formula, the resistivity is scaled from the plasma energy on the Fermi surface's mesh to the converged one. The mean free path isn't scaled, and its change with the mesh isn't given. With an eighth of the points on the mesh for the Fermi surface, the resistivity comes out 6% lower, and changes by up to 7% along single directions, and the wire's differs by 4%. That is usually mostly the coarser mesh's own error, and no error bar. The full mesh's density of states is within 3% of the converged one. The phonons' own mesh wasn't refined. At q = (0.5, 0, 0) and q = (0.5, 0, 0.5) in the reciprocal axes of the cell that is given, where a distortion would double the primitive cell, the phonons are merely interpolated, so an instability there could be missed.", "The remaining notes are on the crystal's structure and ground state.", "The crystal's relaxation moved far from the starting structure.", "Another structure of this formula, one built by analogy with a form of SnS₂, in space group P6_3mc, lies 8 meV per atom below the crystal."], "on_the_method": {"known_error": "In our tests it gave 0.35 to 1.6 times the measured resistivities of 37 compounds, and typically 0.85 times. Those runs had passed the checks that this one failed."}}, "run_times": {"this_property": ["r²SCAN single point (3 atoms, 144 k-points): 3 s on 4 vCPUs (Intel Xeon).", "r²SCAN relaxation, 2 runs (3 atoms, 450 k-points): 11 s (8 steps) and 15 s (2 steps) on 4 vCPUs (Intel Xeon).", "r²SCAN relaxation (3 atoms, 2,560 k-points, 3 steps): 8 s on 16 vCPUs (Intel Xeon).", "r²SCAN DFPT electron–phonon coupling with its ground state, Boltzmann resistivity and Eliashberg equations (3 atoms, 486 k-points, 18-point q-mesh, 9,216-point fine k- and q-mesh): 9.9 min on 16 vCPUs (Intel Xeon).", "Together these used 2.7 vCPU-hours."]}}